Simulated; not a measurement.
{"formula": "NaNi(CO3)(SO4)", "space_group": "P2_1", "property": "band gap", "method": {"name": "HSE06, without phonons or spin–orbit coupling", "program": "dft", "known_error": "In our tests on 44 magnetic insulators of 3d metals, HSE06 missed the measured gap, mostly an edge of absorption, by 0.7 eV on average, and was usually too wide."}, "notes": ["Whether the gap is direct is judged in the zone of the magnetic cell, which is twice as large as the crystal's primitive cell and folds its bands.", "The remaining notes are on the crystal's structure and ground state.", "r²SCAN+U can choose the wrong magnetic order, or give one to a crystal that really has none."], "caution": "The crystal's structure or ground state is in some doubt; see the notes after the results.", "structure": {"cell": {"a": 5.003, "b": 6.47, "c": 9.028, "beta": 88.92}, "sites": [["Na", "2a", 0.2152, 0, 0.2667], ["Ni", "2a", 0.2285, 0.2048, 0.8518], ["C", "2a", 0.3259, 0.2036, 0.5913], ["S", "2a", 0.2882, 0.7115, 0.9263], ["O", "2a", 0.0877, 0.2139, 0.6501], ["O", "2a", 0.1462, 0.7188, 0.0714], ["O", "2a", 0.2122, 0.5269, 0.8405], ["O", "2a", 0.2268, 0.8913, 0.8355], ["O", "2a", 0.3743, 0.1862, 0.4581], ["O", "2a", 0.4183, 0.1989, 0.0441], ["O", "2a", 0.5051, 0.2117, 0.6932]], "relaxed_in": "r²SCAN+U (U = 2.4 eV on Ni)", "starting_structure": "a calculated one from the Materials Project"}, "values": {"band_gap_eV": 2.2, "gap_type": "indirect", "least_direct_gap_eV": 2.25, "sizes_of_the_largest_moments_within_atomic_spheres_μB": {"Ni": 1.48, "O": 0.17}}, "ground_state": {"method": "r²SCAN+U", "program": "dft", "energy_above_hull_meV_per_atom": 89, "band_gap_eV": 1.08, "magnetic_order": "antiferromagnetic"}, "notes_on_the_results": {"notes": ["The remaining notes are on the crystal's structure and ground state.", "The crystal's relaxation moved far from the starting structure."]}, "run_times": {"this_property": ["HSE06 single point with band energies (44 atoms, 16 k-points, bands at 5 k-points, spin-polarised): 3.3 min on 32 vCPUs (Intel Xeon)."]}}